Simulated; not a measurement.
{"film": "amorphous In–Ga–Zn oxide (In:Ga:Zn = 4:1:1)", "defect": "one added H", "method": "Plane-wave PAW DFT in VASP 6.6.1, with the potentials In_d, Ga_d_GW, Zn, O and H, at 450 eV, in a periodic amorphous cell of about 72 metal atoms, made self-consistent at the one k-point (¼, ¼, ¼). Each run begins with a rough one in PBEsol, which in a charged cell gives a BRMIX warning, as it starts from neutral atoms. Every run is a single point at a structure that r²SCAN relaxed in our DFT code, in a cell that a learned potential had quenched. A defect's structure is a minimum from a search about one site. It needn't be the lowest there, nor its charge the stable one. The cell has one defect for about 100 O, and a uniform background cancels any charge. Its O are matched to the perfect film's by the least movement, which also names any vacant site, and a distance from the defect is from the nearest of that site and its H. r²SCAN and LAK are meta-GGAs, and HSE06 is a screened hybrid. A shift is a core electron's binding energy, as XPS sees it, less its element's mean in the perfect cell. An initial-state shift has no hole, and is that of the depth of r²SCAN's 1s level, for the metals too. A shift with the hole comes from the cost in total energy of taking an electron from one atom's O 1s, In 3d, Ga 2p or Zn 2p shell and out of the cell, while the valence electrons relax, without spin, and the atoms and the other core electrons are held. That cost less the 1s level's depth is set against its mean over eight O, or two atoms of that metal, drawn at random from the perfect cell, and the difference is added to the initial-state shift. A defect's cell is aligned with the perfect one on the levels of the half of the atoms that lie furthest from the defect. The atoms described are any hydroxyl's O, the nearest metal to any H on metal and, where electrons are trapped, the nearby metal or pair of metals whose spheres gain most s electrons in r²SCAN. Beside an H, those must also match the metals that hold the electrons in our DFT code. If that leaves no O or no metal, the most changed one is added, which is that within 4 Å whose 1s level the defect moves most, up or down. In, Ga and Zn count as bonded to O within 2.65, 2.35 and 2.5 Å, and to H within 2.45, 2.2 and 2.25, and H to O within 1.3.", "film's_making": "The film is modelled by 7 cubic, periodic and stoichiometric cells of 174 atoms, with no surface and no hydrogen of their own. A learned potential cooled each from a melt, at 10 K/ps from 1,900 to 700 K, at no pressure. 1 more of this film's cells was dropped for beginning to crystallise. r²SCAN relaxed the cells to zero pressure, though a cube keeps a shear stress of about 1 GPa, and aged them: it put a vacancy (neutral, and +2) or a proton at each O, or a hydride beside each metal atom, relaxed, undid that and relaxed again, and kept any form that was over 0.04 eV lower with no O–O or metal–metal bond. A wider search can still find lower ones. A sputtered or ALD film isn't made so, and its structure may differ.", "known_errors": "An initial-state shift can have the wrong sign beside a defect: in our first 450 or so defects, r²SCAN's hole added 0.4 to 1.0 eV at a hydroxyl, and took 0.3 to 1.0 eV from a metal with trapped electrons, 0.2 ± 0.1 from a hydride's metal and 0.1 ± 0.2 from an O beside a vacancy. Beside a charged defect that was alone, with no free carriers, the shifts would be roughly 0.2 eV higher for each positive charge and lower for each negative one, which can be 100% of them, and that isn't added. The few drawn atoms leave the zero of the shifts with a hole unsure by about 0.04 eV, or 8% of a shift of 0.5 eV. In five defects' cells, a cutoff of 600 eV or four k-points moved r²SCAN's shifts by at most 0.01 eV, or 2% of their mean size. Between gases, such shifts were within about 5% of those of PySCF with all electrons, though each metal had only two or three gases. No larger cell was tried, and no second code has repeated a film.", "lab_check": "Against hydroxyls' measured O 1s shifts in eight crystalline hydroxides and oxyhydroxides, r²SCAN's were 14% (0.16 eV) off on average, mostly too small, which passes our bar of 25%. LAK's and HSE06's were 12% off. In amorphous InGaZnO₄, ZnGa₂O₄ and ZnAl₂O₄, seven separations of O 1s from a metal's line, less the same in that metal's own oxide, were 92% (0.23 eV) off in r²SCAN, which misses that bar, though the sources themselves scatter by 0.1 to 0.3 eV. The shifts of metal–metal bonds in GaSe and InSe had the right sign and were 33% too small, but are too few for a test. No shift at a vacancy or a hydride was checked.", "series": "XPS shifts: added H atoms in amorphous In–Ga–Zn oxide (In:Ga:Zn = 4:1:1)", "cell": {"name": "cell 5, site 165", "atoms_with_no_defect": "In48 Ga12 Zn12 O102", "side_Å": 13.17, "film's_density_g/cm³": 6.37}, "charge": "−1", "hydrogen_is": "H on metal", "atoms_within_4_Å_of_the_defect_or_described_below,_by_their_numbers_in_this_cell,_xyz_in_Å": "H 174: 0.00 0.00 0.00; In 32: 0.86 -0.90 1.30; O 75: 2.38 -1.55 -0.17; O 76: -1.03 1.89 1.92; O 134: 0.02 -2.90 0.78; O 88: 2.44 1.41 -1.11; In 43: 0.75 1.79 -2.40; O 170: 1.90 0.69 2.46; O 124: -0.81 0.30 -3.07; O 91: -0.40 -1.08 2.99; O 165: -0.28 3.20 -1.17; In 17: -1.85 2.87 0.29; In 33: -1.87 -1.45 -2.54; In 25: 2.81 1.80 0.95; In 3: 1.10 -3.12 -1.12; O 139: -3.06 -1.59 -0.79; In 40: 2.91 -0.54 -2.08; O 116: -3.29 1.60 -0.59; In 36: -1.78 0.50 3.27; O 96: -0.96 -3.20 -1.73; O 89: 1.65 -2.07 -2.83; O 127: 1.58 3.35 1.47; In 2: -2.15 -3.36 0.09", "about_this_form": ["This form came from a search for H on metal, which usually isn't the lowest at this charge: in r²SCAN a hydroxyl beside a metal–metal bond is often lower."], "atoms": [{"line": "O 1s of atom 75", "is": "the most changed O within 4 Å", "neighbours_(and_how_many_O_each_metal_has)": "In at 2.19 Å (6 O), In at 2.21 Å (4 O), In at 2.23 Å (6 O), In at 2.23 Å (6 O)", "from_the_defect_Å": 2.85, "in_the_perfect_film": "In at 2.15 Å (5 O), In at 2.24 Å (6 O), In at 2.26 Å (6 O), In at 2.28 Å (6 O)", "moved_from_there_Å": 0.11, "initial-state_shift_in_r²SCAN_eV": -0.27, "of_which_the_change_from_the_perfect_film_eV": -0.22, "shift_with_the_hole_eV": {"r²SCAN": -0.43, "LAK": -0.43, "HSE06": -0.46}}, {"line": "In 3d of atom 32", "is": "the nearest metal to an H on metal", "neighbours": "O at 2.11, 2.21, 2.22 and 2.23 Å; H at 1.80 Å; nearest metal In at 3.29 Å", "from_the_defect_Å": 1.8, "in_the_perfect_film": "O at 2.08, 2.15, 2.16, 2.17 and 2.17 Å; nearest metal Ga at 3.22 Å", "moved_from_there_Å": 0.68, "initial-state_shift_in_r²SCAN_eV": -0.13, "of_which_the_change_from_the_perfect_film_eV": -0.37, "shift_with_the_hole_eV": {"r²SCAN": -0.28, "LAK": -0.29, "HSE06": -0.31}}], "other_atoms_within_4_Å": {"columns": "the atom (and its neighbours), its distance from the defect in Å, its initial-state shift in r²SCAN, and the change in that from the perfect film, in eV", "rows": ["O 76 (In3) 2.88 -0.62 -0.11", "O 134 (In4) 3.00 -0.35 -0.16", "O 88 (In4, was In3) 3.03 0.05 -0.04", "In 43 (6 O) 3.09 0.15 0.07", "O 170 (In2Ga) 3.18 -0.21 -0.18", "O 124 (In4) 3.19 0.21 -0.01", "O 91 (In2Ga) 3.20 -0.14 -0.17", "O 165 (In4) 3.42 0.30 -0.01", "In 17 (6 O) 3.43 -0.11 0.02", "In 33 (5 O, was 6 O) 3.47 0.13 0.05", "In 25 (5 O) 3.47 -0.21 -0.05", "In 3 (6 O) 3.49 -0.09 -0.03", "O 139 (In3Ga, was In3) 3.54 -0.15 0.04", "In 40 (6 O) 3.62 0.11 0.00", "O 116 (In4) 3.71 0.07 0.01", "In 36 (6 O) 3.75 -0.62 -0.06", "O 96 (In3Zn) 3.76 0.01 -0.03", "O 89 (In3Zn) 3.87 -0.11 -0.06", "O 127 (In3) 3.98 -0.61 -0.07", "In 2 (6 O) 3.99 0.13 -0.03"]}, "initial-state_shifts_in_r²SCAN_of_the_cell's_102_O": {"mean_change_from_the_perfect_film_of_the_13_within_4_Å_eV": -0.08, "greatest_eV": {"here": 0.86, "at_the_same_sites_in_the_perfect_film": 0.86}, "number_over_+0.8_eV": {"here": 1, "at_the_same_sites_in_the_perfect_film": 1}}, "rough_addition_to_the_shifts_beside_the_defect_if_it_were_alone,_with_no_background_or_free_carriers,_as_a_point_charge_in_the_film's_calculated_static_permittivity_eV": -0.18, "mean_seconds_for_one_hole_on_16_vCPUs,_with_the_last_two_starting_from_r²SCAN's_orbitals": {"the start in PBEsol": 285, "r²SCAN": 480, "LAK": 549, "HSE06": 2954}, "run_times": ["r²SCAN ground state, with core levels and field gradients, in VASP, 2 runs (174 to 175 atoms): 583 to 673 s each on 16 vCPUs (AMD EPYC, Intel Xeon).", "single points with a core hole in r²SCAN, then LAK, then HSE06, in VASP, 2 runs (175 atoms): 3,504 to 5,037 s each on 16 vCPUs (AMD EPYC, Intel Xeon).", "LAK ground state, with core levels and field gradients, in VASP (175 atoms): 739 s on 16 vCPUs (Intel Xeon).", "HSE06 ground state, with core levels and field gradients, in VASP (175 atoms): 3,084 s on 16 vCPUs (Intel Xeon)."]}